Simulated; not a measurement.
{"formula": "BaSr2In2As4", "space_group": "C2/m", "property": "effective masses", "method": {"name": "r²SCAN+rVV10 without spin–orbit coupling or phonons, as the bare bands' conductivity masses, averaged over each edge's carriers at 300 K", "program": "The DFT code and BoltzTraP2 26.3.1"}, "notes": ["A carrier's mass is the harmonic mean over directions.", "The distance to the next band is the least at one k-point, among the states within 0.1 eV of the edge.", "Coordinates of k are in the reciprocal axes of the conventional cell."], "caution": "Some of these results are doubtful; see the notes after them.", "structure": {"cell": {"a": 16.638, "b": 4.332, "c": 7.685, "beta": 109.43}, "sites": [["Ba", "2a", 0, 0, 0], ["Sr", "4i", 0.1253, 0, 0.545], ["In", "4i", 0.3298, 0, 0.011], ["As", "4i", 0.219, 0, 0.2204], ["As", "4i", 0.4734, 0, 0.2974]], "relaxed_in": "r²SCAN+rVV10", "starting_structure": "a calculated one from the Alexandria database"}, "values": {"electron_mass_mₑ": 0.27, "electron_masses_by_direction_mₑ": {"along b": 0.13, "at 22° from the normal to the ab plane": 0.33, "along [10−1]": 2.3}, "electron_density_of_states_mass_mₑ": 0.78, "effective_density_of_conduction_states_at_300_K_per_cm3": 1.7e+19, "conduction_bottom_at": "near k = (0.65, 0, 0.15)", "distance_to_the_next_conduction_band_eV": 0.39, "hole_mass_mₑ": 0.41, "hole_masses_by_direction_mₑ": {"at 27° from the normal to the ab plane": 0.27, "at 6° from [10−1]": 0.54, "along b": 0.61}, "hole_density_of_states_mass_mₑ": 0.67, "effective_density_of_valence_states_at_300_K_per_cm3": 1.4e+19, "valence_top_at": "near k = (1, 0.13, 0)", "distance_to_the_next_valence_band_eV": 0.81}, "ground_state": {"method": "r²SCAN+rVV10", "program": "dft", "energy_above_hull_meV_per_atom": 90, "magnetic_order": "none"}, "notes_on_the_results": {"notes": ["HSE06 puts the conduction bottom at Γ, so the electrons' masses may differ from these.", "The gap of these bands, 0.25 eV, is well under HSE06's with spin–orbit coupling, 0.42, so a light band's mass is probably too light.", "The remaining notes are on the crystal's structure and ground state.", "In r²SCAN+rVV10, a gap as narrow as this crystal's is often half the real one, or less."], "on_the_method": {"known_error": "These bands' gap is far from HSE06's, which our tests don't cover, and a light band's mass can then be off by a factor of two or more."}}, "run_times": {"this_property": ["r²SCAN+rVV10 single point with band energies, 6 runs (9 atoms, 96 k-points): from 8 s (bands at 60 k-points) to 33 s (bands at 320 k-points) on 16 vCPUs (AMD EPYC), summing to 2.1 min.", "r²SCAN+rVV10 single point with band energies (9 atoms, 96 k-points, bands at 2 k-points): 12 s on 4 vCPUs (AMD EPYC).", "BoltzTraP2, band interpolation and Boltzmann transport (9 atoms, 3 bands, 698 irreducible k-points): 22 s on 4 vCPUs (AMD EPYC).", "Together these used 36 vCPU-minutes."]}}